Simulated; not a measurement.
{"material": "amorphous Si₉₂Sr₈ oxide", "nominal_atomic_percent": {"O": 65.75, "Si": 31.51, "Sr": 2.74}, "how_its_cells_were_made": "The learned potential PET-MAD-S 1.6 cooled 6 melts of about 100 atoms (starting temperature 4100 to 4500 K) at 90 to 99 K/ps, with its pressure corrected to DFT's, to 45% of their starting temperature, and then to 300 K in a few ps. VASP, in r²SCAN+rVV10 without spin, then relaxed each glass's atoms and volume at 0 K. Springs kept the hot anions from pairing. So fast a quench leaves more disorder than a real glass has, and the composition may really crystallise or unmix.", "cell": "Number 2 of 6. One cell's values scatter about the glass's.", "atoms_in_the_cell": {"O": 67, "Si": 32, "Sr": 3}, "structure": {"method": "A learned potential's quench, last relaxed in r²SCAN+rVV10 by our DFT code.", "cubic_cell_side_angstrom": 11.519, "positions_angstrom": {"O": [[1.14, 6.7, 8.9], [8.19, 3.03, 0.18], [10.23, 4.18, 3.04], [5.66, 6.04, 1.35], [8.84, 6.83, 8.73], [4.85, 11.47, 4.71], [5.91, 2.92, 1.63], [10.81, 7.16, 7.0], [2.7, 8.32, 2.05], [8.35, 3.6, 4.85], [5.4, 5.65, 4.03], [9.26, 11.42, 9.53], [8.31, 2.5, 2.56], [8.47, 8.4, 6.75], [3.46, 0.14, 7.07], [8.13, 4.66, 9.72], [8.77, 9.06, 4.22], [7.07, 10.39, 5.76], [2.1, 10.73, 2.66], [0.21, 9.06, 1.81], [0.74, 2.3, 3.33], [1.05, 4.8, 4.01], [7.1, 1.2, 4.52], [6.57, 2.86, 6.63], [4.01, 7.71, 11.41], [1.15, 5.34, 6.61], [1.85, 7.87, 6.74], [11.27, 0.86, 5.2], [4.06, 9.88, 9.09], [4.85, 6.38, 6.66], [4.64, 1.85, 11.12], [9.42, 2.47, 9.37], [1.87, 9.18, 11.23], [8.48, 8.86, 1.61], [8.7, 6.78, 11.35], [6.43, 8.2, 0.15], [10.91, 0.88, 7.76], [3.36, 4.65, 5.31], [3.82, 1.26, 1.97], [0.05, 7.38, 11.26], [8.33, 9.3, 10.53], [1.83, 0.47, 0.44], [3.91, 10.34, 0.81], [5.57, 6.25, 10.05], [9.72, 10.59, 6.18], [10.21, 9.06, 8.68], [6.75, 2.48, 9.59], [5.05, 0.72, 8.99], [3.33, 7.18, 4.65], [10.84, 9.91, 11.05], [8.9, 1.57, 6.33], [0.79, 4.04, 1.43], [1.75, 5.35, 10.99], [1.41, 2.89, 5.79], [1.21, 8.69, 4.24], [6.78, 7.63, 3.13], [1.77, 2.78, 10.75], [3.23, 9.68, 5.49], [2.34, 0.66, 4.8], [11.49, 1.05, 10.26], [7.73, 5.16, 2.8], [10.65, 5.38, 10.07], [4.37, 3.45, 8.94], [6.73, 10.31, 3.2], [2.44, 0.53, 9.4], [7.14, 0.67, 0.85], [3.41, 3.75, 1.02]], "Si": [[2.93, 0.0, 1.51], [0.35, 8.89, 0.21], [3.48, 11.28, 5.52], [0.53, 6.16, 10.33], [9.59, 7.88, 7.77], [1.95, 3.96, 0.31], [8.65, 3.89, 3.3], [2.42, 8.34, 5.27], [8.13, 3.08, 10.12], [1.08, 1.65, 4.79], [7.67, 8.98, 3.03], [8.51, 9.64, 5.71], [10.17, 0.62, 6.34], [3.71, 11.36, 8.63], [7.36, 2.15, 1.31], [6.39, 6.07, 2.83], [10.29, 1.13, 9.21], [8.05, 8.22, 0.2], [5.45, 6.87, 11.49], [0.28, 3.83, 2.95], [5.11, 2.25, 9.58], [6.43, 11.27, 4.52], [1.51, 9.22, 2.75], [3.19, 8.87, 0.61], [1.77, 4.42, 5.42], [1.54, 1.2, 10.55], [0.81, 6.74, 7.29], [7.63, 2.33, 5.62], [9.1, 5.91, 10.02], [9.69, 9.94, 9.93], [4.31, 5.98, 5.21], [4.46, 2.5, 1.08]], "Sr": [[3.89, 7.54, 8.66], [6.11, 4.72, 7.95], [6.05, 10.84, 10.88]]}}, "density": {"method": "The volume that VASP's r²SCAN+rVV10 gave after the learned potential's quench.", "known_error": "It was 4% from the measured density (root mean square) in 45 oxide glasses and dense films.", "g_per_cm3": 2.43}, "thermal_conductivity": {"method": "Calculated by the harmonic theory of Allen and Feldman, in r²SCAN+rVV10 without spin, by our plane-wave PAW DFT code. That relaxed the cell's atoms again at its volume, to 0.003 eV/Å, and found its force constants by perturbation theory, at 500 eV and Γ. They were interpolated to 4×4×4 wavevectors, with the long-ranged forces of the Born charges. A mode's diffusivity sums its couplings to the others by the heat flux, and we gave that sum's delta function a Gaussian's standard deviation of 1.4 meV, which is four spacings of the lower half of the modes. The modes have Bose–Einstein statistics, and the structure is frozen at every temperature. Anharmonicity, the long free paths of sound waves, any electrons' heat and a film's interfaces are left out.", "known_error": "It usually reads low, and it failed its check on films. For about 55 bulk oxide glasses at room temperature, it gave a median 0.8 of the measured value, and 0.65 to 1.1 for eight in ten. About a quarter of those were measured as diffusivities, which we multiplied by our own heat capacities. For 19 oxide and nitride films the median was 0.8 too, but that range was 0.5 to 1.6, and it predicted the changes between one laboratory's films no better than assuming none. In–Zn and In–Ga–Zn oxides read 0.45 to 0.75, and no oxide of Hf or Zr could be checked. Other temperatures are nearly unchecked, and the cold values can be much lower still, as Si₃N₄'s was at 100 K.", "cautions": ["Some of these results are doubtful; see the notes after them."], "at_300_k_w_per_m_k": 0.9, "along_x_y_and_z_at_300_k_w_per_m_k": [0.917, 0.907, 0.878], "by_temperature_w_per_m_k": {"100 K": 0.46, "150 K": 0.631, "200 K": 0.75, "250 K": 0.836, "300 K": 0.9, "400 K": 0.989, "500 K": 1.04, "600 K": 1.08}, "notes_on_the_results": {"cautions": ["In this cell, some interpolated modes away from Γ are imaginary, and are left out."]}}, "dielectric_response": {"method": "Perturbation theory in r²SCAN+rVV10 by our DFT code, on a shifted 2×2×2 mesh, with the ions' part from the harmonic modes at Γ. One soft mode can dominate that part in a cell.", "known_error": "These weren't themselves checked against measurements. In 356 oxide cells both constants were a median 2% above those of a method in VASP, whose static constant erred by about 25% against measured oxides. That one was 1.6 to 1.8 times too high for five of nine films with much La or Zr, and only 0.4 to 0.6 of the four highest measured constants, those of Nb₂O₅, SrTa₂O₆, LaLuO₃ and a bismuth borate.", "electronic_dielectric_constant": 2.22, "static_dielectric_constant": 4.44, "mean_born_charges_e": {"O": -1.63, "Si": 3.2, "Sr": 2.36}}, "run_times": ["r²SCAN+rVV10 relaxation, perturbation theory with a field and Allen–Feldman sums in our DFT code (102 atoms): 475 s on 16 vCPUs (AMD EPYC)."]}